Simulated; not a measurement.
{"material": "amorphous In₇₉Ga₁₄W₇ oxide", "family": "amorphous oxide semiconductors", "design": {"base": "In", "second": "W", "second_percent": 7, "third": "Ga", "third_percent": 14, "fourth": null, "fourth_percent": 0}, "nominal_atomic_percent": {"Ga": 5.37, "In": 30.33, "O": 61.61, "W": 2.69}, "method": "One cell of this glass, which learned potentials quenched from the melt and DFT then relaxed. One cell's values scatter about the glass's. Springs kept the hot anions from pairing. So fast a quench leaves more disorder than a real glass has, and the composition may really crystallise or unmix. VASP then calculated the cells in r²SCAN+rVV10 at one k-point, without spin. A cell counts as relaxed if no force is over 0.15 eV/Å. A learned potential proposes how the ions follow a strain or a field, and directions in which it slides are pinned. That can leave one cell's modulus a fifth too high. The moduli are Voigt's averages, an upper bound. Neighbours are counted within 1.32 times the cation's usual distance to its three nearest anions, and their means are over the cations. The mean bond length averages each kind of bond's median. The formation energy is from the elements' crystals and molecules, whose runs had their own cutoff and k-meshes, with no correction. The electrons' responses are plain r²SCAN's. ε∞ is from our DFT code, by perturbation theory on a 3×3×3 mesh, with the cells as VASP had relaxed them. The ions' part of κ is VASP's, with Born charges from a finite field at one k-point. The spectrum is VASP's, of independent electrons on a 3×3×3 mesh, with the empty bands raised by HSE06's shift. Tauc's line is fitted where α is 30,000 to 200,000 per cm, and no gap is given where it ends well below the cells' lowest transitions. The index is at 633 nm, from our DFT code's ε∞, with that spectrum's dispersion.", "check_against_measurements": {"summary": "Against measurements on dense films and bulk glasses of oxides and oxynitrides, this method's mean error, and its root-mean-square error in a change, were: density 1% low and 5% (45 cases); Young's modulus 18% low and 21% (29 cases); index 1% high and 3% (34 cases); dielectric constant κ 3% low and 37% (76 cases); Tauc gap 13% low and 23% (31 cases, and 1 with no value). Over amorphous materials of all sorts, they were 1% high and 2% for 50 bond lengths, and 1% high and 13% for 53 coordination numbers. No formation energy or thermal conductivity was compared. Those cases had ε∞ from VASP's finite field at one k-point, so the index and κ with our DFT code's ε∞ haven't been compared with measurements.", "properties": {"density": {"bar": "met", "least_change_taken_as_resolved": "12%"}, "Young's modulus": {"bar": "missed, with an error in a change of 21% (23% among films), against a bar of 11% and 64% for predicting no change", "least_change_taken_as_resolved": "26%"}, "refractive index": {"bar": "missed, with an error in a change of 4.1% among films, against a bar of 3.5% and 19% for predicting no change", "least_change_taken_as_resolved": "7%"}, "dielectric constant κ": {"bar": "missed, with an error in a change of 37% (45% among films), against a bar of 15% and 90% for predicting no change", "least_change_taken_as_resolved": "57%"}, "mean bond length": {"bar": "missed, with an error in a change of 2.7% among films, against a bar of 2% and 22% for predicting no change", "least_change_taken_as_resolved": "4%"}, "mean coordination number": {"bar": "missed, with an error in a change of 13% (15% among films), against a bar of 10% and 69% for predicting no change", "least_change_taken_as_resolved": "17%"}}}, "atoms_in_the_cell": {"Ga": 6, "In": 30, "O": 60, "W": 2}, "density_g_per_cm3": 6.665, "youngs_modulus_gpa": 104.069, "mean_coordination": 5.421, "mean_bond_length_angstrom": 2.108, "formation_energy_ev_per_atom": -1.84, "static_dielectric_constant": 15.995, "refractive_index": 2.145, "tauc_gap_ev": 2.437, "bulk_modulus_gpa": 118.086, "shear_modulus_gpa": 38.455, "electronic_dielectric_constant": 4.346, "hse06_gap_between_levels_at_gamma_ev": 2.376, "failures": [], "structure_from_the_learned_potential": {"cubic_cell_side_angstrom": 10.96, "positions_angstrom": {"Ga": [[0.656, 6.056, 5.724], [3.08, 4.599, 8.898], [4.168, 9.496, 10.86], [5.463, 5.638, 6.808], [4.17, 10.463, 7.965], [6.285, 0.679, 10.563]], "In": [[8.456, 5.941, 7.846], [4.659, 6.618, 3.443], [2.559, 2.807, 0.769], [5.024, 4.894, 0.656], [9.993, 8.307, 1.352], [2.599, 3.921, 4.484], [3.288, 8.222, 6.16], [7.01, 7.998, 1.623], [2.37, 6.831, 0.502], [7.952, 1.163, 7.216], [0.25, 0.496, 10.004], [10.845, 3.549, 7.341], [8.355, 3.144, 10.363], [8.975, 2.429, 4.331], [6.511, 9.729, 4.915], [8.824, 0.336, 1.246], [5.307, 7.386, 9.171], [3.773, 0.741, 5.242], [0.963, 0.823, 2.731], [4.047, 9.788, 2.669], [1.257, 7.913, 3.466], [5.624, 1.779, 2.5], [0.309, 4.761, 2.397], [8.028, 4.883, 2.042], [9.509, 9.702, 4.403], [4.972, 2.395, 8.315], [5.956, 3.579, 5.124], [0.613, 8.191, 8.382], [8.79, 6.439, 4.676], [0.003, 5.15, 10.207]], "O": [[4.759, 7.269, 7.12], [4.862, 10.906, 0.898], [9.859, 1.125, 3.013], [8.031, 0.247, 5.222], [5.055, 0.459, 9.233], [9.896, 5.595, 6.415], [3.766, 9.046, 9.083], [0.812, 7.081, 10.069], [9.481, 4.463, 3.657], [0.158, 9.641, 2.926], [10.087, 9.809, 10.796], [1.494, 2.989, 2.839], [1.512, 5.749, 3.978], [6.909, 8.752, 8.598], [0.55, 6.946, 1.756], [4.204, 2.615, 4.449], [9.442, 4.36, 8.91], [3.753, 3.188, 9.93], [9.223, 2.6, 6.367], [6.225, 5.967, 2.206], [8.696, 6.891, 2.565], [2.715, 0.136, 3.513], [2.886, 8.853, 1.094], [7.106, 3.052, 3.471], [1.264, 4.285, 6.012], [6.536, 5.821, 8.456], [1.284, 4.455, 8.71], [9.706, 1.657, 10.837], [4.508, 5.263, 5.003], [5.451, 8.12, 0.164], [5.685, 8.508, 3.249], [8.413, 9.577, 2.385], [10.528, 10.566, 6.108], [6.109, 2.046, 6.551], [4.826, 9.938, 6.254], [9.474, 7.844, 8.44], [3.84, 5.968, 9.991], [3.575, 5.89, 1.873], [10.674, 7.58, 4.828], [3.213, 8.144, 4.08], [1.527, 1.018, 0.65], [5.376, 0.191, 3.804], [1.402, 1.53, 5.487], [1.087, 10.18, 8.533], [0.43, 1.589, 8.094], [8.039, 8.357, 5.206], [7.088, 1.974, 9.144], [2.176, 9.96, 6.194], [7.107, 5.299, 5.854], [1.548, 4.645, 0.587], [7.477, 10.248, 10.72], [8.409, 7.825, 10.886], [3.314, 1.037, 7.327], [1.632, 7.162, 6.898], [4.398, 3.143, 1.647], [6.998, 4.431, 0.237], [7.101, 1.614, 1.01], [4.329, 4.285, 7.522], [8.909, 10.623, 8.448], [9.738, 4.484, 0.835]], "W": [[8.407, 9.164, 9.438], [1.029, 0.338, 6.766]]}}, "structure_relaxed_by_dft": {"cubic_cell_side_angstrom": 10.895, "positions_angstrom": {"Ga": [[0.689, 6.008, 5.701], [3.029, 4.594, 8.818], [4.1, 9.515, 10.771], [5.435, 5.597, 6.779], [4.06, 10.39, 7.913], [6.238, 0.677, 10.511]], "In": [[8.391, 5.924, 7.796], [4.631, 6.554, 3.426], [2.531, 2.793, 0.757], [4.979, 4.876, 0.615], [9.939, 8.238, 1.319], [2.596, 3.87, 4.454], [3.281, 8.167, 6.118], [6.967, 7.937, 1.604], [2.349, 6.82, 0.473], [7.889, 1.127, 7.168], [0.251, 0.495, 9.935], [10.753, 3.551, 7.293], [8.283, 3.111, 10.304], [8.94, 2.406, 4.312], [6.491, 9.642, 4.904], [8.773, 0.334, 1.261], [5.273, 7.378, 9.114], [3.8, 0.732, 5.208], [0.982, 0.808, 2.735], [4.059, 9.707, 2.655], [1.27, 7.875, 3.434], [5.571, 1.77, 2.484], [0.313, 4.733, 2.385], [7.961, 4.81, 2.049], [9.474, 9.612, 4.388], [4.905, 2.356, 8.279], [5.938, 3.541, 5.107], [0.623, 8.169, 8.321], [8.765, 6.384, 4.647], [10.852, 5.14, 10.16]], "O": [[4.789, 7.259, 7.044], [4.827, 10.891, 0.936], [9.82, 1.124, 2.99], [8.006, 0.233, 5.187], [4.921, 0.406, 9.247], [9.864, 5.553, 6.395], [3.666, 8.953, 9.018], [0.756, 7.075, 10.023], [9.452, 4.433, 3.667], [0.17, 9.59, 2.892], [10.038, 9.718, 10.694], [1.495, 2.963, 2.813], [1.53, 5.713, 3.959], [6.854, 8.748, 8.523], [0.547, 6.886, 1.751], [4.21, 2.585, 4.373], [9.344, 4.334, 8.862], [3.712, 3.182, 9.861], [9.133, 2.589, 6.348], [6.187, 5.92, 2.193], [8.659, 6.83, 2.544], [2.734, 0.119, 3.495], [2.837, 8.837, 1.088], [7.084, 3.05, 3.439], [1.304, 4.232, 6.001], [6.484, 5.788, 8.437], [1.231, 4.463, 8.658], [9.642, 1.633, 10.759], [4.481, 5.214, 4.985], [5.394, 8.132, 0.166], [5.681, 8.431, 3.253], [8.367, 9.505, 2.383], [10.466, 10.493, 6.086], [6.03, 1.984, 6.51], [4.813, 9.897, 6.236], [9.421, 7.808, 8.355], [3.798, 5.967, 9.897], [3.545, 5.877, 1.84], [10.633, 7.559, 4.816], [3.217, 8.095, 4.047], [1.532, 0.988, 0.643], [5.395, 0.172, 3.785], [1.37, 1.531, 5.382], [1.126, 10.15, 8.481], [0.434, 1.608, 8.035], [8.003, 8.272, 5.222], [6.996, 1.923, 9.087], [2.172, 9.898, 6.15], [7.089, 5.256, 5.837], [1.529, 4.627, 0.565], [7.433, 10.179, 10.68], [8.349, 7.746, 10.792], [3.247, 1.061, 7.273], [1.662, 7.096, 6.889], [4.368, 3.143, 1.625], [6.944, 4.418, 0.21], [7.078, 1.633, 1.014], [4.291, 4.239, 7.457], [8.893, 10.595, 8.415], [9.665, 4.414, 0.848]], "W": [[8.368, 9.117, 9.375], [1.038, 0.371, 6.71]]}}, "run_times": ["r²SCAN response to a field in our DFT code, 4 runs (97 to 102 atoms): 30 to 36 s each on one H100."]}